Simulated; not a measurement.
{"formula": "CeBiOS2", "space_group": "P4/nmm", "property": "Bader charges", "method": {"name": "r²SCAN+rVV10, with Bader's analysis of the density", "program": "our DFT code", "known_error": "In our tests on over 100 crystals, our DFT code's and VASP's mean charges of an element differed by 0.01 e in the median, and by about 0.3 e at most, in perchlorates, where our DFT code's match a calculation with all the electrons."}, "notes": ["Sites are numbered by element in the order of the structure's list, and are given only where an element's atoms differ by 0.05 e or more.", "A Bader charge is not an oxidation state: in a salt it's usually smaller, and in an alloy it also counts how the atoms share the space.", "Our own script averages the atoms' charges, and gives any maximum of the density on a bond between two like atoms of a non-metal or metalloid to those atoms.", "Electrons between the atoms, as in an electride, count as an atom's unless the density has a maximum there.", "The values leave out spin–orbit coupling.", "The remaining notes are on the crystal's structure and ground state.", "r²SCAN leaves the 4f electron of trivalent Ce at the Fermi level, which can make an insulator a metal. A partly filled 4f shell has several states in r²SCAN, and a calculation can end in one that is up to 0.1 eV per atom above the lowest.", "r²SCAN+rVV10 can give a metal moments that are too large, or that the real one lacks, and can choose the wrong order."], "caution": "The crystal's structure or ground state is in some doubt; see the notes after the results.", "structure": {"origin_choice": 2, "cell": {"a": 3.995, "c": 13.593}, "sites": [["Ce", "2c", 0.25, 0.25, 0.0911], ["Bi", "2c", 0.25, 0.25, 0.6253], ["O", "2a", 0.75, 0.25, 0], ["S", "2c", 0.25, 0.25, 0.3855], ["S", "2c", 0.25, 0.25, 0.813]], "relaxed_in": "r²SCAN+rVV10", "starting_structure": "a calculated one from the Materials Project"}, "values": {"mean_charges_e": {"Ce": 2.13, "Bi": 1.26, "O": -1.29, "S": -1.05}, "charges_of_unlike_sites_e": {"S1": -0.98, "S2": -1.12}, "mean_basin_volumes_Å3": {"Ce": 18.2, "Bi": 22.8, "O": 11.9, "S": 27.8}}, "ground_state": {"method": "r²SCAN+rVV10", "program": "our DFT code", "energy_above_hull_meV_per_atom": 6, "magnetic_order": "ferromagnetic", "kind_of_order_is_decided_in_this_method": false}, "notes_on_the_results": {"notes": ["The remaining notes are on the crystal's structure and ground state.", "The magnetic order is undecided, since the lowest states are too close to rank with confidence.", "A distortion to a lower symmetry strains the crystal by up to 0.4%, which is averaged out in the structure that is given."]}, "run_times": {"this_property": ["Our DFT code, r²SCAN+rVV10 single point with Bader charges (20 atoms, 192 k-points, spin-polarised): 3.3 min on 16 vCPUs (AMD EPYC)."]}}